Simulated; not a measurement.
{"formula": "Na2Se", "space_group": "Fm-3m", "property": "relaxed structure and ground state", "method": {"name": "PBE0", "program": "dft", "in_general": "The crystal is relaxed with density functional theory in a plane-wave PAW code, using PBE0, a hybrid functional with a quarter of exact exchange, with spin. DFT starts from a learned potential's guess (PET-MAD or PET-OMat) where that lies near the starting structure, and from the starting structure too where the guess goes far. A few collinear magnetic orders are tried wherever a moment survives, and the relaxation keeps the starting symmetry unless such an order lowers it. All this is at 0 K, for perfectly ordered crystals, without zero-point energy, spin–orbit coupling, a Hubbard U or long-range dispersion forces. Here r²SCAN relaxes each crystal first and searches its magnetic orders. PBE0 then relaxes it again on a coarser k-mesh, and its energy is corrected to the usual mesh by the change that r²SCAN shows between the two. In HSE06, where we tested it, that leaves an error of about 2 meV per atom in an insulator, and up to 20 in a metal. Where both functionals give a crystal no moments and a gap of over 0.15 eV, and r²SCAN shows that the coarser mesh displaces its structure, that is corrected in the same way."}, "values": {"volume_Å3_per_atom": 26.14, "density_g_per_cm3": 2.65, "formation_energy_eV_per_atom": -1.193, "band_gap_eV": 3.63, "least_direct_gap_eV": 3.63, "magnetic_order": "none"}, "structure": {"cell": {"a": 6.794}, "sites": [["Na", "8c", 0.25, 0.25, 0.25], ["Se", "4a", 0, 0, 0]], "relaxed_in": "PBE0", "starting_structure": "a measured one from the Crystallography Open Database", "before_relaxation": {"space_group": "Fm-3m", "cell": {"a": 6.809}, "sites": [["Na", "8c", 0.25, 0.25, 0.25], ["Se", "4a", 0, 0, 0]]}}, "measured": ["Measured at an unlisted temperature: a = 6.809 Å (Zintl et al., Zeitschrift für Elektrochemie und angewandte physikalische Chemie 40, 588, 1934; COD 1011378). Cells that old were often given in kX units, and so may be 0.2% too short. The relaxed volume is 0.7% smaller."], "notes_on_the_results": {"notes": ["Relaxed Na₂Se: space group Fm-3m, 3 atoms in the primitive cell, 26.14 Å³ per atom, 2.65 g/cm³", "Neighbours: Na has 4 Se at 2.94 Å [NaSe₄ tetrahedron]. Se has 8 Na at 2.94 Å [SeNa₈ cube]. The shortest Na–Na distance is 3.40 Å.", "Formation energy: −1.193 eV per atom, from bcc Na (space group Im-3m) and trigonal Se (space group P3_121).", "Magnetism: no moments.", "r²SCAN had relaxed the crystal to 25.98 Å³ per atom.", "Band gap (PBE0): 3.63 eV, direct, at Γ. On this structure r²SCAN's gap is 2.65 eV, and direct."]}, "run_times": {"this_calculation": ["r²SCAN single point, 4 runs (3 atoms): from 2 s (8×8×8 k-mesh) to 4 s (5×5×5 k-mesh, spin-polarised) on 4 vCPUs (Intel Xeon), summing to 10 s.", "r²SCAN relaxation (3 atoms, 5×5×5 k-mesh, 3 steps): 4 s on 4 vCPUs (Intel Xeon).", "PBE0 relaxation (3 atoms, 4×4×4 k-mesh, 3 steps): 9 s on 16 vCPUs (AMD EPYC).", "r²SCAN single point with band energies, 2 runs (3 atoms, 5×5×5 k-mesh): 1 s (bands at 9 k-points) and 3 s (bands at 47 k-points) on 4 vCPUs (Intel Xeon).", "PBE0 single point with band energies (3 atoms, 5×5×5 k-mesh, bands at 1 k-point): 5 s on 16 vCPUs (AMD EPYC).", "Together these used 4.9 vCPU-minutes."]}}